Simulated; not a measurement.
{"series": "The ions of LaH2X, in the gas", "what_changes": "the ligand X", "about": "These values are gathered from the members' own records, and the series may have further members that aren't given here. A pair of members is compared in the methods that have both. The methods disagree on it if two put it in opposite orders, each by more than any stated margin, and it's otherwise too close to tell if one is within that margin. Signs are counted likewise. A percentage is null where the mean size is within the margin. Agreement between methods doesn't show that they're right.", "quantities": [{"quantity": "the vertical ionisation energy, in eV", "methods_and_checks": ["Single points in PySCF, in a triple-zeta basis with diffuse functions (quadruple zeta for CCSD(T)), on ωB97X-D3(BJ) structures, with a shared spin–orbit shift and, unless the value is vertical, zero-point energy. A member may never have been made. The check that follows covers only the members that are marked as within it. On 24 measured vertical ionisation energies of transition metals' compounds (d⁰ and d¹⁰ halides and oxides, metallocenes and two carbonyls), ωB97M-V is off by a mean of 0.22 eV (2.3%), which passes the limit of 5% that was set beforehand, as do its trends."], "members": [{"member": "LaH3 (X = H)", "ωB97M-V": 9.11, "PBE0-D3(BJ)": 8.78, "r²SCAN-D4": 8.6, "B2GP-PLYP-D3(BJ)": 8.99, "CCSD(T)": 9.01}, {"member": "LaH2(NH2) (X = NH2, amido)", "ωB97M-V": 8.64, "PBE0-D3(BJ)": 8.31, "r²SCAN-D4": 8.13, "B2GP-PLYP-D3(BJ)": 8.43, "CCSD(T)": 8.53}, {"member": "LaH2(OH) (X = OH, hydroxo)", "ωB97M-V": 8.67, "PBE0-D3(BJ)": 8.36, "r²SCAN-D4": 8.16, "B2GP-PLYP-D3(BJ)": 8.48, "CCSD(T)": 8.59}], "agreement": {"margin": 0.05, "all methods": {"on_each_member's_sign": {"agree": 3, "disagree": 0}, "on_each_pair's_order": {"agree": 2, "disagree": 0, "too_close_to_tell": 1}}, "PBE0-D3(BJ) against ωB97M-V": {"on_each_member's_sign": {"agree": 3, "disagree": 0}, "on_each_pair's_order": {"agree": 2, "disagree": 0, "too_close_to_tell": 1}, "mean_difference": -0.323, "mean_absolute_difference_as_percent_of_the_mean_size": 3.7, "mean_absolute_difference_in_changes_between_members_as_percent_of_their_mean_size": 4.3}, "r²SCAN-D4 against ωB97M-V": {"on_each_member's_sign": {"agree": 3, "disagree": 0}, "on_each_pair's_order": {"agree": 2, "disagree": 0, "too_close_to_tell": 1}, "mean_difference": -0.51, "mean_absolute_difference_as_percent_of_the_mean_size": 5.8, "mean_absolute_difference_in_changes_between_members_as_percent_of_their_mean_size": 0.0}, "B2GP-PLYP-D3(BJ) against ωB97M-V": {"on_each_member's_sign": {"agree": 3, "disagree": 0}, "on_each_pair's_order": {"agree": 2, "disagree": 0, "too_close_to_tell": 1}, "mean_difference": -0.173, "mean_absolute_difference_as_percent_of_the_mean_size": 2.0, "mean_absolute_difference_in_changes_between_members_as_percent_of_their_mean_size": 19.1}, "CCSD(T) against ωB97M-V": {"on_each_member's_sign": {"agree": 3, "disagree": 0}, "on_each_pair's_order": {"agree": 2, "disagree": 0, "too_close_to_tell": 1}, "mean_difference": -0.0967, "mean_absolute_difference_as_percent_of_the_mean_size": 1.1, "mean_absolute_difference_in_changes_between_members_as_percent_of_their_mean_size": 6.4}}}, {"quantity": "the adiabatic ionisation energy, in eV", "methods_and_checks": ["Single points in PySCF, in a triple-zeta basis with diffuse functions (quadruple zeta for CCSD(T)), on ωB97X-D3(BJ) structures, with a shared spin–orbit shift and, unless the value is vertical, zero-point energy. A member may never have been made. Each ion has the lowest form that any start reached. Other isomers weren't searched for, and may lie lower. The check that follows covers only the members that are marked as within it. On 23 measured adiabatic ionisation energies of transition metals' compounds (small oxides, carbonyls, Cp compounds and three monofluorides), ωB97M-V is off by a mean of 0.22 eV (2.9%), which passes the limit of 5% that was set beforehand, as do its trends."], "members": [{"member": "LaH3 (X = H)", "note": "LaH3⁺ has 1 new H–H contact at a bonding distance (0.77 Å). So this value isn't comparable with an intact ion's.", "ωB97M-V": 6.59, "PBE0-D3(BJ)": 6.5, "r²SCAN-D4": 6.47, "B2GP-PLYP-D3(BJ)": 6.43, "CCSD(T)": 6.52}, {"member": "LaH2(NH2) (X = NH2, amido)", "note": "LaH2(NH2)⁺ has 1 new N–H contact at a bonding distance (1.02 Å). So this value isn't comparable with an intact ion's.", "ωB97M-V": 6.5, "PBE0-D3(BJ)": 6.33, "r²SCAN-D4": 6.36, "B2GP-PLYP-D3(BJ)": 6.33, "CCSD(T)": 6.43}, {"member": "LaH2(OH) (X = OH, hydroxo)", "note": "LaH2(OH)⁺ has 1 new H–H contact at a bonding distance (0.77 Å). So this value isn't comparable with an intact ion's.", "ωB97M-V": 6.24, "PBE0-D3(BJ)": 6.11, "r²SCAN-D4": 6.04, "B2GP-PLYP-D3(BJ)": 6.09, "CCSD(T)": 6.18}], "agreement": {"margin": 0.05, "all methods": {"on_each_member's_sign": {"agree": 3, "disagree": 0}, "on_each_pair's_order": {"agree": 3, "disagree": 0}}, "PBE0-D3(BJ) against ωB97M-V": {"on_each_member's_sign": {"agree": 3, "disagree": 0}, "on_each_pair's_order": {"agree": 3, "disagree": 0}, "mean_difference": -0.13, "mean_absolute_difference_as_percent_of_the_mean_size": 2.0, "mean_absolute_difference_in_changes_between_members_as_percent_of_their_mean_size": 22.9}, "r²SCAN-D4 against ωB97M-V": {"on_each_member's_sign": {"agree": 3, "disagree": 0}, "on_each_pair's_order": {"agree": 3, "disagree": 0}, "mean_difference": -0.153, "mean_absolute_difference_as_percent_of_the_mean_size": 2.4, "mean_absolute_difference_in_changes_between_members_as_percent_of_their_mean_size": 22.9}, "B2GP-PLYP-D3(BJ) against ωB97M-V": {"on_each_member's_sign": {"agree": 3, "disagree": 0}, "on_each_pair's_order": {"agree": 3, "disagree": 0}, "mean_difference": -0.16, "mean_absolute_difference_as_percent_of_the_mean_size": 2.5, "mean_absolute_difference_in_changes_between_members_as_percent_of_their_mean_size": 5.7}, "CCSD(T) against ωB97M-V": {"on_each_member's_sign": {"agree": 3, "disagree": 0}, "on_each_pair's_order": {"agree": 3, "disagree": 0}, "mean_difference": -0.0667, "mean_absolute_difference_as_percent_of_the_mean_size": 1.0, "mean_absolute_difference_in_changes_between_members_as_percent_of_their_mean_size": 2.9}}}, {"quantity": "the adiabatic electron affinity, in eV", "methods_and_checks": ["Single points in PySCF, in a triple-zeta basis with diffuse functions (quadruple zeta for CCSD(T)), on ωB97X-D3(BJ) structures, with a shared spin–orbit shift and, unless the value is vertical, zero-point energy. A member may never have been made. Each ion has the lowest form that any start reached. Other isomers weren't searched for, and may lie lower. The check that follows covers only the members that are marked as within it. On 36 measured adiabatic electron affinities of transition metals' compounds (mostly oxides and carbonyls, with only two halides), ωB97M-V is off by a mean of 0.20 eV (9.8%), which passes the limit of 12% that was set beforehand, as do its trends."], "members": [{"member": "LaH3 (X = H)", "ωB97M-V": 0.72, "PBE0-D3(BJ)": 0.86, "r²SCAN-D4": 0.91, "B2GP-PLYP-D3(BJ)": 0.81, "CCSD(T)": 0.85}, {"member": "LaH2(NH2) (X = NH2, amido)", "ωB97M-V": 0.48, "PBE0-D3(BJ)": 0.62, "r²SCAN-D4": 0.65, "B2GP-PLYP-D3(BJ)": 0.59, "CCSD(T)": 0.64}, {"member": "LaH2(OH) (X = OH, hydroxo)", "ωB97M-V": 0.53, "PBE0-D3(BJ)": 0.68, "r²SCAN-D4": 0.7, "B2GP-PLYP-D3(BJ)": 0.65, "CCSD(T)": 0.69}], "agreement": {"margin": 0.05, "all methods": {"on_each_member's_sign": {"agree": 3, "disagree": 0}, "on_each_pair's_order": {"agree": 2, "disagree": 0, "too_close_to_tell": 1}}, "PBE0-D3(BJ) against ωB97M-V": {"on_each_member's_sign": {"agree": 3, "disagree": 0}, "on_each_pair's_order": {"agree": 2, "disagree": 0, "too_close_to_tell": 1}, "mean_difference": 0.143, "mean_absolute_difference_as_percent_of_the_mean_size": 24.9, "mean_absolute_difference_in_changes_between_members_as_percent_of_their_mean_size": 4.2}, "r²SCAN-D4 against ωB97M-V": {"on_each_member's_sign": {"agree": 3, "disagree": 0}, "on_each_pair's_order": {"agree": 2, "disagree": 0, "too_close_to_tell": 1}, "mean_difference": 0.177, "mean_absolute_difference_as_percent_of_the_mean_size": 30.6, "mean_absolute_difference_in_changes_between_members_as_percent_of_their_mean_size": 8.3}, "B2GP-PLYP-D3(BJ) against ωB97M-V": {"on_each_member's_sign": {"agree": 3, "disagree": 0}, "on_each_pair's_order": {"agree": 2, "disagree": 0, "too_close_to_tell": 1}, "mean_difference": 0.107, "mean_absolute_difference_as_percent_of_the_mean_size": 18.5, "mean_absolute_difference_in_changes_between_members_as_percent_of_their_mean_size": 12.5}, "CCSD(T) against ωB97M-V": {"on_each_member's_sign": {"agree": 3, "disagree": 0}, "on_each_pair's_order": {"agree": 2, "disagree": 0, "too_close_to_tell": 1}, "mean_difference": 0.15, "mean_absolute_difference_as_percent_of_the_mean_size": 26.0, "mean_absolute_difference_in_changes_between_members_as_percent_of_their_mean_size": 12.5}}}, {"quantity": "the peak of the total cross section for ionisation by electrons, in Å²", "methods_and_checks": ["The binary-encounter-Bethe (BEB) model, on PySCF's Hartree–Fock orbitals with its threshold moved to DFT's ionisation energy, or on G₀W₀'s levels from ωB97X-D3(BJ). Both have core potentials beyond Ne. On 1 measured peak cross section of a transition metal's compound, BEB on Hartree–Fock's levels is off by 0.30 Å² (2.0%), but that is too few to judge."], "members": [{"member": "LaH3 (X = H)", "BEB on Hartree–Fock's levels": 8.28, "BEB on G₀W₀'s levels": 8.7}, {"member": "LaH2(NH2) (X = NH2, amido)", "BEB on Hartree–Fock's levels": 9.78, "BEB on G₀W₀'s levels": 10.8}, {"member": "LaH2(OH) (X = OH, hydroxo)", "BEB on Hartree–Fock's levels": 8.76, "BEB on G₀W₀'s levels": 9.76}], "agreement": {"BEB on G₀W₀'s levels against BEB on Hartree–Fock's levels": {"on_each_member's_sign": {"agree": 3, "disagree": 0}, "on_each_pair's_order": {"agree": 3, "disagree": 0}, "mean_difference": 0.813, "mean_absolute_difference_as_percent_of_the_mean_size": 9.1, "mean_absolute_difference_in_changes_between_members_as_percent_of_their_mean_size": 40.0}}}, {"quantity": "the mean static electronic polarisability, in Å³", "methods_and_checks": ["ωB97M-V without its VV10 term, in PySCF, with all electrons in x2c-TZVPPall and diffuse functions. The polarisability is the electronic part alone, from the dipole in small static fields. The check that follows covers only the members that are marked as within it. On 16 measured polarisabilities (of hydrides, halides, three metallocenes and OsO4), ωB97M-V is off by a mean of 0.31 Å³ (3.6%), which passes the limit of 6% that was set beforehand, as do its trends."], "members": [{"member": "LaH3 (X = H)", "ωB97M-V": 9.23}, {"member": "LaH2(NH2) (X = NH2, amido)", "ωB97M-V": 10.2}, {"member": "LaH2(OH) (X = OH, hydroxo)", "ωB97M-V": 9.08}]}]}